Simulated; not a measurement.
{"formula": "C14H20N6NiS4", "space_group": "P-1", "property": "relaxed structure and formation energy", "method": {"name": "r²SCAN+rVV10", "program": "dft", "known_error": "On molecular and organic crystals with hydrogen in our tests, none with a Hubbard U, it put 14 formation energies 0.1 eV per atom below their measured enthalpies, and made volumes 5% too small, on average. Its competing phases and elements may have used any of our builds. Put on one zero, their energies agreed within 0.13 meV per atom in nine of ten, but about one magnetic run in fifty ended in another state."}, "notes": ["The hull is built from a list of measured and predicted phases of these elements, in the same method. Most of those were relaxed by a learned potential and then loosely by DFT, which in a few left the potential's cell as it was.", "In our tests the cohesive energies of 22 transition metals missed by 0.4 eV per atom on average, and a compound carries its elements' errors in proportion.", "The formation energy leaves out zero-point energy, which matters with so much hydrogen, and in our tests those of compounds rich in N–H bonds lay 0.06 to 0.19 eV per atom below their measured enthalpies.", "The cohesive energy is relative to free atoms, and not to free molecules.", "An organic compound can lie far above the hull and still keep, since its bonds change only over high barriers.", "The groups are judged by their atoms' distances, and leave out bonds to metals.", "A label such as C1 counts that element's sites, in the structure's order.", "The formation energy is relative to ferromagnetic fcc Ni, graphite, N₂ molecules, H₂ molecules and orthorhombic S₈.", "Our list of phases has no other structure of this formula, so none was compared."], "caution": "Some of these results are doubtful; see the notes after them.", "values": {"formation_energy_eV_per_atom": -0.02, "energy_above_hull_meV_per_atom": 240, "cohesive_energy_eV_per_atom": 4.48, "band_gap_eV": 1.23, "gap_is_direct": false, "least_direct_gap_eV": 1.26, "density_g_per_cm3": 1.53, "volume_Å3_per_atom": 11.09, "magnetic_order": "none", "covalent_groups_of_non_metals_per_formula_unit": {"C4N2S2": 2, "C3H10N": 2}, "dimensions_of_bonding": 0, "is_polar": false, "nearest_neighbours_Å": {"N–H": 1.03, "C–H": 1.09, "C–N": 1.16, "C–C": 1.37, "C–S": 1.73, "Ni–S": 2.16}, "neighbours": {"Ni": "4 S at 2.16 Å [NiS₄ square]", "C1 and C4": "1 N at 1.16 Å and 1 C at 1.41 Å (N–C–C 178 to 179°)", "C2 and C3": "2 C at 1.37 to 1.41 Å (122° apart) and 1 S at 1.73 Å", "C5, C6 and C7": "3 H at 1.09 Å and 1 N at 1.49 Å", "N1 and N3": "1 C at 1.16 Å", "N2": "1 H at 1.03 Å and 3 C at 1.49 Å", "H1": "1 N at 1.03 Å, facing 1 N at 2.16 Å (N–H···N 134°)", "H2, H3, H4, H5, H6, H7, H8, H9 and H10": "1 C at 1.09 Å", "S1 and S2": "1 C at 1.73 Å and 1 Ni at 2.16 Å (C–S–Ni 103 to 104°)"}, "lowest_mixture_of_other_formulas": [{"formula": "(NH4)2S", "space_group": "Fm-3m", "share_of_atoms": 0.57, "formation_energy_eV_per_atom": -0.377, "structure_is_from": "OQMD"}, {"formula": "C", "share_of_atoms": 0.296}, {"formula": "C3H6N6", "space_group": "P2_1/c", "share_of_atoms": 0.074, "formation_energy_eV_per_atom": -0.23}, {"formula": "NiS2", "space_group": "Pa-3", "share_of_atoms": 0.033, "formation_energy_eV_per_atom": -0.46, "structure_is_from": "the Materials Project"}, {"formula": "Ni3S4", "space_group": "Fd-3m", "share_of_atoms": 0.026, "formation_energy_eV_per_atom": -0.506, "structure_is_from": "the Materials Project"}], "energy_above_that_mixture_meV_per_atom": 240}, "measured": ["Measured at an unlisted temperature: a = 7.434 Å, b = 8.697 Å, c = 9.772 Å, α = 64.74°, β = 70.31° and γ = 89.49° (Crystal Growth & Design, 2003; COD 4505748). The relaxed volume is 6.1% smaller. In the measured cell, the relaxed fractional coordinates put every atom but H within 0.13 Å of its measured place, and every H within 0.29 Å. A measured place of H is often rough, above all where it was found with X-rays, which hardly see H and put it too near the atom that it is bonded to. One C atom's nearest N in the measured crystal lies at 1.13 Å, and in the relaxed one those two lie 1.16 Å apart. Either the calculation or the measurement may be at fault, since published coordinates are often much less sure than the cell.", "Measured: volume 11.80 Å³/atom (293 K, diffraction)."], "structure": {"cell": {"a": 7.312, "b": 8.394, "c": 9.994, "alpha": 65.17, "beta": 64.55, "gamma": 85.38}, "sites": [["Ni", "1a", 0, 0, 0], ["C", "2i", 0.0513, 0.7038, 0.7111], ["C", "2i", 0.0619, 0.8285, 0.7682], ["C", "2i", 0.1655, 0.9953, 0.6629], ["C", "2i", 0.2699, 0.0508, 0.4923], ["C", "2i", 0.3294, 0.8344, 0.228], ["C", "2i", 0.377, 0.5219, 0.3071], ["C", "2i", 0.3967, 0.7057, 0.0334], ["N", "2i", 0.0398, 0.599, 0.6666], ["N", "2i", 0.2995, 0.6734, 0.2089], ["N", "2i", 0.3576, 0.1021, 0.3509], ["H", "2i", 0.1454, 0.6394, 0.2539], ["H", "2i", 0.2469, 0.806, 0.3569], ["H", "2i", 0.2703, 0.9425, 0.156], ["H", "2i", 0.293, 0.4964, 0.4356], ["H", "2i", 0.3535, 0.4066, 0.2906], ["H", "2i", 0.3417, 0.8209, 0.9651], ["H", "2i", 0.353, 0.5906, 0.0249], ["H", "2i", 0.4918, 0.865, 0.1867], ["H", "2i", 0.4387, 0.2717, 1.0122], ["H", "2i", 0.461, 0.4419, 0.7367], ["S", "2i", 0.0615, 0.2333, 0.0222], ["S", "2i", 0.1719, 0.1458, 0.7383]], "relaxed_in": "r²SCAN+rVV10", "before_relaxation": {"source": "a measured one from the Crystallography Open Database", "space_group": "P-1", "cell": {"a": 7.434, "b": 8.697, "c": 9.772, "alpha": 64.74, "beta": 70.31, "gamma": 89.49}, "sites": [["Ni", "1a", 0, 0, 0], ["C", "2i", 0.0594, 0.7097, 0.7102], ["C", "2i", 0.0675, 0.8357, 0.7679], ["C", "2i", 0.165, 0.9969, 0.6688], ["C", "2i", 0.2676, 0.0519, 0.4978], ["C", "2i", 0.3322, 0.8226, 0.2273], ["C", "2i", 0.3693, 0.5251, 0.3194], ["C", "2i", 0.3938, 0.6973, 0.0394], ["N", "2i", 0.0474, 0.6082, 0.6682], ["N", "2i", 0.3008, 0.6664, 0.2082], ["N", "2i", 0.3508, 0.1022, 0.3622], ["H", "2i", 0.1712, 0.6366, 0.2388], ["H", "2i", 0.2673, 0.7985, 0.3391], ["H", "2i", 0.2815, 0.914, 0.1601], ["H", "2i", 0.3032, 0.5083, 0.4289], ["H", "2i", 0.3433, 0.4211, 0.3126], ["H", "2i", 0.3426, 0.7881, 0.972], ["H", "2i", 0.3692, 0.5941, 0.031], ["H", "2i", 0.4683, 0.8567, 0.1951], ["H", "2i", 0.4693, 0.2699, 0.9958], ["H", "2i", 0.494, 0.4463, 0.7109], ["S", "2i", 0.0574, 0.2293, 0.0256], ["S", "2i", 0.1682, 0.1461, 0.7419]]}}, "notes_on_the_results": {"notes": ["DFT reaches this structure both by itself and after a learned potential has taken the relaxation's first steps. No distortion of lower symmetry was looked for, except any that an order of spins or orbitals brings, so the crystal may be unstable against one.", "Its volume ends 6% smaller than in the measured structure from which it began. The calculation leaves out thermal and zero-point expansion.", "The strongest bonds, judged by their lengths, form separate NiC₈N₄S₄ and C₃H₁₀N groups, and the shortest contact between those is N–H at 2.16 Å. Between atoms other than H it is N–N at 2.97 Å.", "No moments survive from a start with parallel spins.", "Other spin states of Ni were relaxed from the one that is given, of a net 0 μB per Ni, with any net moment held. They kept its symmetry, so another distortion could lower them. The state of 2 μB lies 622 meV per Ni higher, and has no gap, so it may well need such a distortion.", "The band gap is indirect, from the zone-boundary point k = (0, 0.5, 0) to the zone-boundary point k = (0.5, 0, 0.5). The least direct gap lies at the zone-boundary point k = (0, 0, 0.5). Here k is in the reciprocal axes of the conventional cell.", "In our tests on crystals of molecules, so narrow a gap in r²SCAN+rVV10 was typically 40 to 50% narrower than HSE06's."]}, "run_times": {"relaxation_and_ground_state": ["The learned potential PET-OMat, first guess at the structure, which DFT may not use (45 atoms): 18 s on 4 vCPUs (Intel Xeon).", "r²SCAN+rVV10 single point, 3 runs (45 atoms, spin-polarised): from 10 s (3×3×3 k-mesh) to 30 s (96 k-points) on 16 vCPUs (AMD EPYC), summing to 53 s.", "r²SCAN+rVV10 relaxation, 8 runs (45 atoms): from 9 s (24 k-points, 2 steps) to 69 s (24 k-points, spin-polarised, 13 steps) on 16 vCPUs (AMD EPYC), summing to 4.2 min.", "r²SCAN+rVV10 single point with band energies, 2 runs (45 atoms, 24 k-points): 12 s (bands at 37 k-points) and 21 s (bands at 92 k-points) on 16 vCPUs (AMD EPYC).", "Together these used 91 vCPU-minutes."]}}